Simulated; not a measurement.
{"material": "amorphous Nb₇₂Ge₁₄Zr₁₄ oxide", "nominal_atomic_percent": {"Ge": 4.17, "Nb": 21.43, "O": 70.24, "Zr": 4.17}, "how_its_cells_were_made": "The learned potential PET-MAD-S 1.6 cooled 6 melts of about 101 atoms (starting temperature 3000 to 3900 K) at 65 to 87 K/ps, with its pressure corrected to DFT's, to 45% of their starting temperature, and then to 300 K in a few ps. VASP, in r²SCAN+rVV10 without spin, then relaxed each glass's atoms and volume at 0 K. Springs kept the hot anions from pairing. So fast a quench leaves more disorder than a real glass has, and the composition may really crystallise or unmix.", "cells": 6, "density": {"method": "The volume that VASP's r²SCAN+rVV10 gave after the learned potential's quench.", "known_error": "It was 4% from the measured density (root mean square) in 45 oxide glasses and dense films.", "g_per_cm3": 4.35}, "thermal_conductivity": {"method": "Calculated by the harmonic theory of Allen and Feldman, in r²SCAN+rVV10 without spin, by our plane-wave PAW DFT code. That relaxed each cell's atoms again at its volume, to 0.003 eV/Å, and found its force constants by perturbation theory, at 500 eV and Γ. They were interpolated to 4×4×4 wavevectors, with the long-ranged forces of the Born charges. A mode's diffusivity sums its couplings to the others by the heat flux, and we gave that sum's delta function a Gaussian's standard deviation of 1 to 1.1 meV, which is four spacings of the lower half of the modes. The modes have Bose–Einstein statistics, and the structure is frozen at every temperature. Anharmonicity, the long free paths of sound waves, any electrons' heat and a film's interfaces are left out.", "known_error": "It usually reads low, and it failed its check on films. For about 55 bulk oxide glasses at room temperature, it gave a median 0.8 of the measured value, and 0.65 to 1.1 for eight in ten. About a quarter of those were measured as diffusivities, which we multiplied by our own heat capacities. For 19 oxide and nitride films the median was 0.8 too, but that range was 0.5 to 1.6, and it predicted the changes between one laboratory's films no better than assuming none. In–Zn and In–Ga–Zn oxides read 0.45 to 0.75, and no oxide of Hf or Zr could be checked. Other temperatures are nearly unchecked, and the cold values can be much lower still, as Si₃N₄'s was at 100 K.", "numerical_tests": "In tests on three to fourteen oxide cells each, other k-points, a higher cutoff or HSE06 moved the value at 300 K by under 2%. Twice the atoms moved Al₂O₃'s by 2%, and SiO₂'s by −1 ± 8%. VASP's force constants, with our own sum, agreed within 3% in two cells.", "cautions": ["Some of these results are doubtful; see the notes after them."], "at_300_k_w_per_m_k": 0.762, "its_standard_error_over_the_cells": 0.03, "by_cell_at_300_k_w_per_m_k": {"1": 0.735, "2": 0.684, "3": 0.821, "4": 0.9, "5": 0.711, "6": 0.719}, "thermal_diffusivity_at_300_k_mm2_per_s": 0.361, "by_temperature_w_per_m_k": {"100 K": 0.399, "150 K": 0.54, "200 K": 0.639, "250 K": 0.71, "300 K": 0.762, "400 K": 0.83, "500 K": 0.869, "600 K": 0.894}, "notes_on_the_results": {"cautions": ["In cells 1 and 4, some interpolated modes away from Γ are imaginary, and are left out."]}}, "minimum_thermal_conductivity": {"method": "Cahill and Pohl's formula, for comparison, with the speeds of sound from Voigt's averages of VASP's r²SCAN+rVV10 elastic constants. For those a learned potential proposed how the ions follow a strain.", "known_error": "For about 75 oxides and nitrides, the value at 300 K was a median 1.0 times the measured one, and 0.7 to 1.6 for eight in ten. Such cells' Young's moduli average about a fifth under the measured ones, so the speeds are probably a tenth low.", "longitudinal_and_transverse_speeds_km_per_s": [4.55, 2.57], "at_300_k_w_per_m_k": 0.83, "at_high_temperature_w_per_m_k": 0.91}, "thermodynamics": {"method": "Our harmonic sums over the same r²SCAN+rVV10 modes of our DFT code, at constant volume.", "known_error": "They weren't checked against measurements. They leave out anharmonicity, expansion, the glass transition and the configurational entropy.", "heat_capacity_j_per_g_k": {"100 K": 0.201, "150 K": 0.303, "200 K": 0.381, "250 K": 0.44, "300 K": 0.484, "400 K": 0.542, "500 K": 0.577, "600 K": 0.598}, "vibrational_entropy_at_300_k_j_per_k_and_mole_of_atoms": 19.5, "zero_point_energy_mev_per_atom": 72.2}, "vibrations": {"method": "Our sums over the same harmonic r²SCAN+rVV10 modes and Allen–Feldman diffusivities of our DFT code, with the cells pooled. A participation ratio is 1 where all atoms share a mode's energy equally.", "known_error": "They weren't checked against measurements. In four cells of various glasses, VASP's wavenumbers agreed within about 5 cm⁻¹ (root mean square). So small a cell describes the lowest band poorly, and overstates a localised mode's participation ratio.", "columns": ["per cent of the modes", "their mean diffusivity in mm²/s", "per cent of the conductivity at 300 K", "their mean participation ratio at Γ", "per cent of the infrared intensity at Γ, by the Born charges of every cell"], "by_wavenumber_per_cm": {"0 to 100": [9.0, 0.642, 21.4, 0.35, 0.7], "100 to 200": [17.3, 0.433, 27.0, 0.43, 4.9], "200 to 300": [18.2, 0.352, 21.3, 0.45, 13.0], "300 to 400": [14.5, 0.282, 12.3, 0.4, 13.5], "400 to 500": [12.1, 0.211, 6.7, 0.29, 13.7], "500 to 600": [7.7, 0.217, 3.7, 0.2, 17.0], "600 to 700": [7.5, 0.256, 3.4, 0.21, 20.6], "700 to 800": [4.9, 0.249, 1.8, 0.2, 10.4], "800 to 900": [4.6, 0.339, 1.7, 0.21, 4.2], "900 to 1000": [4.0, 0.21, 0.7, 0.14, 2.0], "1000 to 1100": [0.1, 0.021, 0.0, 0.04, 0.1]}}, "dielectric_response": {"method": "Perturbation theory in r²SCAN+rVV10 by our DFT code, on a shifted 2×2×2 mesh, with the ions' part from the harmonic modes at Γ. One soft mode can dominate that part in a cell, so these are medians over every cell.", "known_error": "These weren't themselves checked against measurements. In 356 oxide cells both constants were a median 2% above those of a method in VASP, whose static constant erred by about 25% against measured oxides. That one was 1.6 to 1.8 times too high for five of nine films with much La or Zr, and only 0.4 to 0.6 of the four highest measured constants, those of Nb₂O₅, SrTa₂O₆, LaLuO₃ and a bismuth borate.", "electronic_dielectric_constant": 4.21, "static_dielectric_constant": 19.9, "mean_born_charges_e": {"Ge": 3.93, "Nb": 6.02, "O": -2.4, "Zr": 5.53}}, "run_times": ["r²SCAN+rVV10 relaxation, perturbation theory with a field and Allen–Feldman sums in our DFT code, 6 runs (97 to 104 atoms): 566 to 758 s each on 16 vCPUs (AMD EPYC)."]}